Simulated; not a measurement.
{"formula": "BaRhAl9", "space_group": "P6_3/mmc", "property": "electric field gradients and quadrupole couplings", "method": {"name": "r²SCAN", "program": "dft", "known_error": "In our tests on 74 crystals, 83 quadrupole couplings of various elements lay typically 10% from the measured ones, and within 25% four times in five, though small ones can be far off."}, "notes": ["The gradients are for atoms at rest. Vzz is the tensor's principal value of largest size. A coupling is the size of eQVzz/h, for the isotope's tabulated quadrupole moment Q (Stone, IAEA, INDC(NDS)-0833, 2021). A site's number counts its element's sites in the structure's order."], "caution": "Some of these results are doubtful; see the notes after them.", "structure": {"cell": {"a": 7.582, "c": 8.356}, "sites": [["Ba", "2b", 0, 0, 0.25], ["Rh", "2c", "1/3", "2/3", 0.25], ["Al", "6h", 0.5259, 0.0518, 0.25], ["Al", "12k", 0.2107, 0.4214, 0.0118]], "relaxed_in": "r²SCAN", "starting_structure": "a guess, made by putting other elements into another crystal's structure, and relaxing or resizing it with learned potentials"}, "values": {"sites": {"Ba": {"Vzz_1e21_V_per_m2": -2.06, "asymmetry": 0.0, "isotope": "137Ba", "quadrupole_coupling_size_MHz": 11.7, "highest_NQR_line_MHz": 5.87}, "Rh": {"Vzz_1e21_V_per_m2": -0.95, "asymmetry": 0.0}, "Al1": {"Vzz_1e21_V_per_m2": 2.24, "asymmetry": 0.5, "Vzz_axis": "at right angles to c", "isotope": "27Al", "quadrupole_coupling_size_MHz": 7.93, "highest_NQR_line_MHz": 2.28}, "Al2": {"Vzz_1e21_V_per_m2": -1.63, "asymmetry": 0.66, "Vzz_axis": "towards a neighbouring Rh", "isotope": "27Al", "quadrupole_coupling_size_MHz": 5.76, "highest_NQR_line_MHz": 1.61}}}, "ground_state": {"method": "r²SCAN", "program": "dft", "energy_above_hull_meV_per_atom": 6, "magnetic_order": "none"}, "notes_on_the_results": {"notes": ["By Löwdin's projections, Al1's p orbital along the axis of Vzz holds 0.61 electrons, and the two across it 0.70 each on average; Al2's p orbital along the axis of Vzz holds 0.77 electrons, and the two across it 0.69 each on average. These counts move charge from anions to cations, so they compare only between sites with like neighbours, and to about 0.03 electron. In our tests an imbalance of under 0.2 electron followed the gradient poorly.", "At Ba and Rh, a coarser mesh of k-points may change the gradient by up to a quarter, or by 0.04 × 10²¹ V/m² where it is small."]}, "run_times": {"this_property": ["r²SCAN single point with electric field gradients, 2 runs (22 atoms): 8 s (294 k-points) and 11 s (648 k-points) on 16 vCPUs (AMD EPYC).", "r²SCAN single point (22 atoms, 294 k-points): 10 s on 16 vCPUs (AMD EPYC).", "Together these used 7.7 vCPU-minutes."]}}